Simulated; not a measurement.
{"formula": "La2Cu2Ag", "space_group": "Cmmm", "property": "relaxed structure and formation energy", "method": {"name": "r²SCAN", "program": "dft", "known_error": "On alloys and other crystals with few anions or none in our tests, it missed measured formation enthalpies by 0.05 eV per atom and volumes by 1.5% on average. Its competing phases and elements may have used one too. Put on one zero, their energies agreed within 0.13 meV per atom in nine of ten, but about one magnetic run in fifty ended in another state."}, "notes": ["A learned potential took the relaxation's first steps, and DFT finished it. No distortion of lower symmetry was looked for, except any that an order of spins or orbitals brings, so the crystal may be unstable against one.", "The hull is built from a list of measured and predicted phases of these elements, in the same method. Most of those were relaxed by a learned potential and then loosely by DFT, which in a few left the potential's cell as it was.", "In our tests the cohesive energies of 22 transition metals missed by 0.4 eV per atom on average, and a compound carries its elements' errors in proportion.", "The states at the Fermi level are averaged over about 0.1 eV.", "The formation energy is relative to double hcp La, fcc Cu and fcc Ag.", "Our list of phases has no other structure of this formula, so none was compared."], "structure": {"cell": {"a": 4.188, "b": 14.378, "c": 3.862}, "sites": [["La", "4i", 0, 0.1267, 0], ["Cu", "4j", 0, 0.2967, 0.5], ["Ag", "2c", 0.5, 0, 0.5]], "relaxed_in": "r²SCAN", "before_relaxation": {"source": "a calculated one from the Alexandria database", "space_group": "Cmmm", "cell": {"a": 4.191, "b": 14.477, "c": 3.897}, "sites": [["La", "4i", 0, 0.1271, 0], ["Cu", "4j", 0, 0.2979, 0.5], ["Ag", "2c", 0.5, 0, 0.5]]}}, "values": {"formation_energy_eV_per_atom": -0.221, "energy_above_hull_meV_per_atom": 3, "cohesive_energy_eV_per_atom": 3.92, "band_gap_eV": 0.0, "states_at_fermi_level_per_eV_per_atom": 0.66, "unenhanced_sommerfeld_coefficient_mJ_per_K2_per_mol_of_atoms": 1.55, "density_g_per_cm3": 7.32, "volume_Å3_per_atom": 23.25, "magnetic_order": "none", "dimensions_of_bonding": 3, "is_polar": false, "nearest_neighbours_Å": {"Cu–Cu": 2.49, "Cu–Ag": 2.92, "La–Cu": 3.05}, "neighbours": {"La": "6 Cu (4 at 3.05 and 2 at 3.11 Å), 4 Ag at 3.38 Å and 3 La (1 at 3.64 and 2 at 3.86 Å)", "Cu": "2 Cu at 2.49 Å (115° apart), 1 Ag at 2.92 Å and 6 La (4 at 3.05 and 2 at 3.11 Å)", "Ag": "2 Cu at 2.92 Å (180° apart) and 8 La at 3.38 Å"}, "shortest_distances_of_other_pairs_Å": {"Ag–Ag": 3.86}, "lowest_mixture_of_other_formulas": [{"formula": "LaCu2", "space_group": "P6/mmm", "share_of_atoms": 0.6, "formation_energy_eV_per_atom": -0.195, "structure_is_from": "the Materials Project"}, {"formula": "LaAg", "space_group": "Pnma", "share_of_atoms": 0.4, "formation_energy_eV_per_atom": -0.268, "structure_is_by_analogy": true}], "energy_above_that_mixture_meV_per_atom": 3}, "notes_on_the_results": {"notes": ["The relaxed crystal is itself among the listed phases, one from Alexandria.", "No lower state came from starting with parallel or opposed spins."]}, "run_times": {"relaxation_and_ground_state": ["The learned potential PET-MAD, first guess at the structure, which DFT may not use (5 atoms): 9 s on 4 vCPUs (Intel Xeon).", "r²SCAN single point, 13 runs: from 5 s (5 atoms, 270 k-points, light settings) to 45 s (10 atoms, 144 k-points, spin-polarised, light settings) on 4 vCPUs, summing to 3.0 min.", "r²SCAN relaxation (5 atoms, 336 k-points, 6 steps): 3 s on one H100 GPU.", "r²SCAN relaxation (5 atoms, 792 k-points, 5 steps): 22 s on 4 vCPUs (Intel Xeon 6975P-C).", "r²SCAN single point with band energies (5 atoms, 384 k-points, bands at 330 k-points): 15 s on 4 vCPUs (Intel Xeon 6975P-C).", "Together these used 15 vCPU-minutes and 3 s of an H100."]}}